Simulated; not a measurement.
{"formula": "HgZnSe2", "space_group": "Pna2_1", "property": "Seebeck coefficient against doping and temperature", "of": {"carriers": "holes"}, "method": {"name": "Boltzmann equation at a constant relaxation time, on HSE06's bands with spin–orbit coupling, as our own script fitted them to its levels and r²SCAN's", "program": "The DFT code and BoltzTraP2 26.3.1", "known_error": "In our tests on 16 doped crystals with gaps under 1 eV in r²SCAN, it missed 66 measured coefficients by 20 μV/K in the median, and nine in ten by under 70. Our checks add no k-points between the lines that a note describes, so a value can occasionally be off by several times what they show, above all where many bands cross near an edge, as in a supercell."}, "notes": ["Each mass is that of one parabolic band with as many holes and the same conductivity or Seebeck coefficient.", "The values without an axis are for grains of all orientations side by side.", "While one sign of carrier conducts, the coefficient depends on how the relaxation time changes with energy, and not on its length. The second set of values has scattering in proportion to the density of states, which in doped crystals missed measurements by more, nearly always falling short, and sometimes had the wrong sign.", "Doping only moves the Fermi level in the static crystal's bands, which is crude at 10²¹ per cm³. Phonon drag and polarons are left out, and whether the crystal can be so doped or so heated isn't calculated.", "The remaining notes are on the crystal's structure and ground state.", "Without spin–orbit coupling, a narrow gap in r²SCAN+rVV10 of a compound of Sb, Te, Hg or Tl can be too wide as well as too narrow."], "caution": "Some of these results are doubtful; see the notes after them.", "values": {"net_doping_per_cm3": [1e+18, 1e+19, 1e+20, 1e+21], "seebeck_coefficient_microvolt_per_K": {"300 K": [468, 280, 125, 40], "600 K": [583, 387, 202, 76], "900 K": [625, 449, 259, 109]}, "seebeck_coefficient_with_scattering_by_density_of_states_microvolt_per_K": {"300 K": [null, null, 80, 14], "600 K": [498, 305, 140, 30], "900 K": [null, 363, 187, 49]}, "seebeck_coefficient_by_axis_microvolt_per_K": {"a": {"300 K": [453, 266, 120, 38], "600 K": [575, 379, 198, 73], "900 K": [621, 443, 253, 103]}, "b": {"300 K": [457, 271, 123, 40], "600 K": [578, 382, 200, 74], "900 K": [621, 446, 255, 105]}, "c": {"300 K": [null, 316, 135, 42], "600 K": [600, 402, 210, 82], "900 K": [632, 460, 268, 118]}}, "conductivity_over_relaxation_time_1e18_per_ohm_m_s": {"300 K": [0.037, 0.36, 3.3, 27], "600 K": [0.033, 0.33, 3.2, 27], "900 K": [0.031, 0.3, 3.0, 26]}, "conductivity_over_relaxation_time_by_axis_1e18_per_ohm_m_s": {"a": {"300 K": [0.045, 0.42, 3.6, 28], "600 K": [0.036, 0.36, 3.4, 28], "900 K": [0.033, 0.33, 3.2, 27]}, "b": {"300 K": [0.041, 0.39, 3.3, 27], "600 K": [0.034, 0.34, 3.2, 27], "900 K": [0.031, 0.31, 3.0, 26]}, "c": {"300 K": [null, 0.26, 3.0, 26], "600 K": [0.028, 0.28, 2.9, 27], "900 K": [0.029, 0.28, 2.8, 26]}}, "undoped_seebeck_coefficient_microvolt_per_K": {"600 K": -658, "900 K": -438}, "undoped_seebeck_coefficient_with_scattering_by_density_of_states_microvolt_per_K": {"600 K": -803, "900 K": -529}, "undoped_seebeck_coefficient_by_axis_microvolt_per_K": {"a": {"600 K": -623, "900 K": -415}, "b": {"600 K": null, "900 K": -434}, "c": {"600 K": -697, "900 K": -461}}, "undoped_conductivity_over_relaxation_time_1e18_per_ohm_m_s": {"600 K": 0.00029, "900 K": 0.012}, "undoped_conductivity_over_relaxation_time_by_axis_1e18_per_ohm_m_s": {"a": {"600 K": 0.00027, "900 K": 0.011}, "b": {"600 K": null, "900 K": 0.012}, "c": {"600 K": 0.0003, "900 K": 0.013}}, "undoped_carriers_of_each_sign_per_cm3": {"600 K": 900000000000000.0, "900 K": 4.2e+16}, "fermi_level_below_the_valence_band_top_eV": {"300 K": [-0.07, 0.0, 0.09, 0.33], "600 K": [-0.21, -0.09, 0.05, 0.31], "900 K": [-0.37, -0.19, 0.0, 0.29]}, "conductivity_mass_in_electron_masses": {"300 K": [0.76, 0.79, 0.86, 1.0], "600 K": [0.86, 0.86, 0.89, 1.0], "900 K": [0.92, 0.92, 0.94, 1.1]}, "seebeck_mass_in_electron_masses": {"300 K": [0.82, 0.87, 1.0, 1.3], "600 K": [1.0, 1.0, 1.1, 1.3], "900 K": [1.1, 1.1, 1.1, 1.3]}, "highest_power_factor_over_relaxation_time_1e10_W_per_m_K2_s": {"300 K": 5.2, "600 K": 16, "900 K": 31}, "doping_at_that_power_factor_per_cm3": {"300 K": 1e+20, "600 K": 1e+21, "900 K": 1e+21}, "seebeck_coefficient_at_that_power_factor_microvolt_per_K": {"300 K": 121, "600 K": 76, "900 K": 109}, "with_a_coefficient_of_at_least_100_microvolt_per_K": {"highest_power_factor_over_relaxation_time_1e10_W_per_m_K2_s": {"600 K": 15}, "doping_at_that_power_factor_per_cm3": {"600 K": 5e+20}, "seebeck_coefficient_at_that_power_factor_microvolt_per_K": {"600 K": 100}}, "gap_of_these_bands_eV": 0.97}, "structure": {"cell": {"a": 7.162, "b": 8.323, "c": 6.83}, "sites": [["Hg", "4a", 0.0875, 0.1241, 0], ["Zn", "4a", 0.0788, 0.6255, 0.0027], ["Se", "4a", 0.0678, 0.6113, 0.6452], ["Se", "4a", 0.0963, 0.1387, 0.6113]], "relaxed_in": "r²SCAN+rVV10", "starting_structure": "a calculated one from the Alexandria database"}, "ground_state": {"method": "r²SCAN+rVV10", "program": "dft", "energy_above_hull_meV_per_atom": 20, "magnetic_order": "none"}, "notes_on_the_results": {"notes": ["The bands are r²SCAN's, corrected by a fit to HSE06's own levels at 36 k-points. Near the edges the fit misses a point that is left out of it by about 4 meV, on average.", "The bands have a gap of 0.97 eV, against a gap of 0.45 eV in r²SCAN with spin–orbit coupling. HSE06 was made self-consistent on a thin k-mesh, which can widen a narrow gap by about 0.05 eV.", "Within 0.3 eV of their top, the valence bands have maxima at Γ (one valley) and at Γ (one valley, 0.05 eV lower).", "The sums count the calculated bands' states within 1.2 eV of the band edges, with BoltzTraP2's limit on the Fermi function's argument (fd._FD_XMAX) set to 60. For the second set, our script finds the mean squared velocity at each energy in bins of 0.005 meV, on up to eight randomly shifted k-meshes.", "BoltzTraP2 interpolated the bands from 441 k-points that symmetry leaves distinct, and misses further points near the edges by about 1 meV. The crystal's lattice planes lie up to 8.3 Å apart, so each k-point near a band edge was put on a line of 12 across the zone, at right angles to those planes. As a check, the sums were repeated with lines of half as many, and with a Fourier series that is smoother from one line to the next, each time with other random shifts. That changes the given tables of Seebeck coefficients and conductivities by 5% or less, with a coefficient's size taken as at least 86 μV/K and at most 500. Any that it changes by over 5%, or doesn't give, is null, as is an axis's coefficient wherever its conductivity is. So is any mass or power factor that rests on one, or itself changes by over 10%, or whose best doping isn't settled.", "The undoped crystal's own electrons and holes change the coefficient by 10 μV/K or more up to 10¹⁸ per cm³ at 900 K, and the second set's often at heavier doping and lower temperature too. Those values hang on the gap, and on giving electrons and holes the same relaxation time.", "The undoped values hang on the gap, and the coefficient above all on the assumption that electrons and holes have the same relaxation time. At 600 and 900 K they hold only for a perfect crystal, since a real one's defects can outnumber so few carriers. At 300 K so few carriers cross the gap that they aren't given.", "The highest power factor is sought among the dopings of 10¹⁷ to 10²¹ per cm³ that give the coefficient the carriers' own sign, and leave the Fermi level within 0.5 eV of the gap. At 600 and 900 K it is still rising at one of those limits. At 600 K its coefficient is under 100 μV/K in size, so the carriers' own conduction of heat would leave a poor thermoelectric."]}, "run_times": {"this_property": ["r²SCAN single point, 2 runs (16 atoms): 31 s (36 k-points) and 46 s (96 k-points) on 4 vCPUs (AMD EPYC).", "r²SCAN single point with band energies (16 atoms, 72 k-points, bands at 93 k-points): 37 s on 16 vCPUs (AMD EPYC).", "r²SCAN single point with band energies (16 atoms, 72 k-points, bands at 4 k-points): 61 s on 4 vCPUs (AMD EPYC).", "r²SCAN+SOC single point with band energies, 8 runs (16 atoms, 48 k-points): from 23 s (bands at 6 k-points) to 93 s (bands at 52 k-points) on 16 vCPUs (AMD EPYC), summing to 6.5 min.", "Gaussian-process model of a hybrid's correction to the bands, 3 runs: 1 s each on 4 vCPUs (AMD EPYC), summing to 3 s.", "HSE06+SOC single point with band energies, 5 runs (16 atoms, 12 k-points, bands at 6 k-points, light settings): 2.2 to 2.5 min each on 32 vCPUs (AMD EPYC), summing to 12 min.", "r²SCAN+SOC single point with band energies, 6 runs (16 atoms, 48 k-points, bands at 54 k-points): 3.4 to 8.6 min each on 16 vCPUs (Intel Xeon), summing to 37 min.", "BoltzTraP2, band interpolation and Boltzmann transport, 3 runs (16 atoms, 14 bands): from 14 s (441 irreducible k-points) to 23 s (342 irreducible k-points) on 4 vCPUs (AMD EPYC), summing to 54 s.", "BoltzTraP2, band interpolation and search for valleys (16 atoms, 14 bands, 123 irreducible k-points): 7 s on 4 vCPUs (AMD EPYC).", "Together these used 18 vCPU-hours."]}}